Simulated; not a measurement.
{"formula": "Rb3LaV2O8", "space_group": "P2_1/m", "property": "relaxed structure and formation energy", "method": {"name": "r²SCAN", "program": "dft", "known_error": "On oxides and halides in our tests, it missed measured formation enthalpies by 0.07 eV per atom and volumes by 1% on average. Its competing phases and elements may have used any of our builds. Put on one zero, their energies agreed within 0.13 meV per atom in nine of ten, but about one magnetic run in fifty ended in another state."}, "notes": ["A learned potential took the relaxation's first steps, and DFT finished it. No distortion of lower symmetry was looked for, except any that an order of spins or orbitals brings, so the crystal may be unstable against one.", "The hull is built from a list of measured and predicted phases of these elements, in the same method. Most of those were relaxed by a learned potential and then loosely by DFT, which in a few left the potential's cell as it was.", "In our tests the cohesive energies of 22 transition metals missed by 0.4 eV per atom on average, and a compound carries its elements' errors in proportion.", "A label such as Rb1 counts that element's sites, in the structure's order.", "The formation energy is relative to bcc Rb, double hcp La, bcc V and O₂ molecules.", "In a chromate or an alkali metal's vanadate, the gap in r²SCAN can be too wide, as four were by 15 to 23% in our tests."], "caution": "Some of these results are doubtful; see the notes after them.", "structure": {"cell": {"a": 7.862, "b": 6.036, "c": 10.146, "beta": 90.55}, "sites": [["Rb", "2e", 0.0054, 0.25, 0.1903], ["Rb", "2e", 0.3047, 0.25, 0.9191], ["Rb", "2e", 0.8647, 0.25, 0.5874], ["La", "2e", 0.508, 0.25, 0.2913], ["V", "2e", 0.3106, 0.25, 0.5751], ["V", "2e", 0.7317, 0.25, 0.9106], ["O", "2e", 0.2185, 0.25, 0.4219], ["O", "2e", 0.5215, 0.25, 0.5437], ["O", "2e", 0.67, 0.25, 0.0727], ["O", "2e", 0.9448, 0.25, 0.9022], ["O", "4f", 0.2568, 0.0156, 0.6619], ["O", "4f", 0.3449, 0.5161, 0.1678]], "relaxed_in": "r²SCAN", "before_relaxation": {"source": "a guess, made by putting other elements into another crystal's structure, and relaxing or resizing it with learned potentials", "space_group": "P2_1/m", "cell": {"a": 7.892, "b": 6.105, "c": 10.178, "beta": 90.74}, "sites": [["Rb", "2e", 0.0022, 0.25, 0.1901], ["Rb", "2e", 0.3058, 0.25, 0.9182], ["Rb", "2e", 0.8597, 0.25, 0.5825], ["La", "2e", 0.5078, 0.25, 0.2876], ["V", "2e", 0.3145, 0.25, 0.575], ["V", "2e", 0.7321, 0.25, 0.9124], ["O", "2e", 0.2144, 0.25, 0.4239], ["O", "2e", 0.5237, 0.25, 0.5357], ["O", "2e", 0.6656, 0.25, 0.0738], ["O", "2e", 0.9458, 0.25, 0.9044], ["O", "4f", 0.2637, 0.0174, 0.664], ["O", "4f", 0.3448, 0.5172, 0.1672]]}}, "values": {"formation_energy_eV_per_atom": -2.799, "energy_above_hull_meV_per_atom": 0, "cohesive_energy_eV_per_atom": 5.53, "band_gap_eV": 4.14, "gap_is_direct": false, "least_direct_gap_eV": 4.18, "density_g_per_cm3": 4.31, "volume_Å3_per_atom": 17.2, "magnetic_order": "none", "dimensions_of_bonding": 3, "is_polar": false, "nearest_neighbours_Å": {"V–O": 1.68, "La–O": 2.4, "Rb–O": 2.73}, "neighbours": {"Rb1": "9 O at 2.87 to 3.19 Å", "Rb2": "10 O at 2.83 to 3.26 Å", "Rb3": "11 O (1 at 2.73 and 10 at 3.09 to 3.47 Å) and 2 V at 3.45 and 3.51 Å", "La": "7 O at 2.40 to 2.64 Å [2 more O at 3.46 Å]", "V1 and V2": "4 O at 1.68 to 1.73 Å [VO₄ tetrahedron, angles 104 to 111°]", "O1, O3, O5 and O6": "1 V at 1.71 to 1.73 Å, 1 La at 2.40 to 2.64 Å and 4 Rb at 2.87 to 3.47 Å", "O2": "1 V at 1.69 Å, 1 La at 2.56 Å and 1 Rb at 2.73 Å", "O4": "1 V at 1.68 Å and 5 Rb at 2.83 to 3.25 Å"}, "shortest_distances_of_other_pairs_Å": {"La–V": 3.28, "Rb–V": 3.36, "Rb–Rb": 3.64, "Rb–La": 3.99}, "lowest_mixture_of_other_formulas": [{"formula": "Rb4V2O7", "space_group": "C2/m", "share_of_atoms": 0.663, "formation_energy_eV_per_atom": -2.46, "structure_is_by_analogy": true}, {"formula": "RbLa5V2O13", "space_group": "C2/m", "share_of_atoms": 0.214, "formation_energy_eV_per_atom": -3.353, "structure_is_by_analogy": true}, {"formula": "LaVO4", "space_group": "I4_1/amd", "share_of_atoms": 0.122, "formation_energy_eV_per_atom": -3.287, "structure_is_from": "the Materials Project"}], "energy_above_that_mixture_meV_per_atom": -47}, "notes_on_the_results": {"notes": ["Through its 7 O, La shares an edge with 1 V, and corners with 5 V. Through its 4 O, V1 shares an edge with 1 La, and corners with 2 La. Through its 4 O, V2 shares corners with 3 La. That count leaves out Rb.", "The LaVO₄ in the mixture lies 10 meV per atom below a measured form, which is in space group P2_1/c (COD 2300278).", "Learned potentials relaxed some other structures of this formula and put them higher, and DFT didn't calculate them, so one may still be lower. The nearest is in space group P-3m1, and is estimated to lie about 30 meV per atom higher.", "The relaxed crystal is itself among the listed phases, one built by analogy with a form of K₃NdV₂O₈.", "No moments survive from a start with parallel spins.", "The band gap is indirect, from a point near k = (0, 0.4, 0.44) to the zone-boundary point k = (0, 0, 0.5). The least direct gap lies at a point near k = (0.09, 0.21, −0.46). Here k is in the reciprocal axes of the conventional cell."]}, "run_times": {"relaxation_and_ground_state": ["The learned potential PET-OMat, first guess at the structure, which DFT may not use (28 atoms): 10 s on 4 vCPUs (AMD EPYC).", "r²SCAN single point, 2 runs (28 atoms): 8 s (24 k-points, spin-polarised) and 8 s (72 k-points) on 16 vCPUs (AMD EPYC).", "r²SCAN relaxation (28 atoms, 24 k-points, 7 steps): 19 s on 16 vCPUs (Intel Xeon).", "r²SCAN single point with band energies, 3 runs (28 atoms, 24 k-points): from 19 s (bands at 24 k-points) to 22 s (bands at 74 k-points) on 16 vCPUs (Intel Xeon), summing to 61 s.", "Together these used 26 vCPU-minutes."]}}